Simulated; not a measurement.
{"formula": "CaYSe2F", "space_group": "P4/nmm", "property": "lattice thermal conductivity", "of": {"temperature_K": 600}, "method": {"name": "the phonons' Boltzmann equation by relaxation times, with three-phonon and isotope scattering, and wave-like tunnelling between branches, on forces from r²SCAN", "program": "The DFT code and phono3py 4.13, with our own scripts for the force constants", "known_error": "In our tests near 300 K, some in PBEsol, crystals that were too anharmonic for this method or had imaginary modes came out at 0.3 to 4 times the measured value."}, "notes": ["The crystal is taken as perfectly ordered, and any mixing of its elements on one kind of site, as in a solid solution, would usually lower the conductivity, and greatly if their masses differ widely.", "An element's sites are numbered in the order in which the structure lists them."], "caution": "Some of these results are doubtful; see the notes after them.", "values": {"conductivity_W_per_m_K": null}, "structure": {"origin_choice": 2, "cell": {"a": 4.003, "c": 14.216}, "sites": [["Ca", "2c", 0.25, 0.25, 0.0887], ["Y", "2c", 0.25, 0.25, 0.6292], ["Se", "2c", 0.25, 0.25, 0.4093], ["Se", "2c", 0.25, 0.25, 0.8124], ["F", "2a", 0.75, 0.25, 0]], "relaxed_in": "r²SCAN", "starting_structure": "a calculated one from the Alexandria database"}, "ground_state": {"method": "r²SCAN", "program": "dft", "energy_above_hull_meV_per_atom": 108, "magnetic_order": "none"}, "notes_on_the_results": {"notes": ["The conductivity isn't settled, since the fitted force constants give imaginary phonons, among them one of 7i cm⁻¹ at Z (in the Brillouin zone of P4/nmm), moving the atoms mostly perpendicular to c, with 58% of its kinetic energy on Se (58% on Se2), 28% on Ca and 13% on F, which may be the fit's error or a real instability.", "With the imaginary modes simply left out, phono3py gives 1.7 W/(m K) at 600 K, as a mean over directions, with principal values from 0.63 to 2.3. That is by relaxation times and tunnelling, and without four-phonon scattering. It may be far off, and counts as no value. In our test in DFT, five real crystals with modes of up to 110i cm⁻¹ came out at 0.3 to 1.9 times their measured conductivities.", "In its harmonic spectrum, by frozen waves, a mode at Γ or on the zone's boundary is too soft, beside the calculation's noise, to be sure of its frequency or that it's real.", "The remaining notes are on the crystal's structure and ground state.", "In r²SCAN, a gap as narrow as this crystal's is often half the real one, or less."]}, "run_times": {"this_property": ["Drawing of randomly displaced supercells: 1 s on 4 vCPUs (AMD EPYC).", "r²SCAN single point, 86 runs: from 7 s (30 atoms, 24 k-points) to 84 s (50 atoms, 48 k-points) on 16 vCPUs, summing to 43 min.", "phono3py, harmonic phonons, after a fit of force constants to given forces (10 atoms, 1,125 q-points): 11 s on 16 vCPUs (AMD EPYC).", "phono3py, phonon Boltzmann transport by relaxation times with three-phonon scattering, after a fit of force constants to given forces (10 atoms, 1,125 q-points): 93 s on 16 vCPUs (AMD EPYC).", "Together these used 12 vCPU-hours."]}}